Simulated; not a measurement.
{"formula": "C10H5Cl2NO2", "space_group": "P-1", "property": "effective masses", "method": {"name": "r²SCAN+rVV10 without spin–orbit coupling or phonons, as the bare bands' conductivity masses, averaged over each edge's carriers at 300 K", "program": "The DFT code and BoltzTraP2 26.3.1"}, "notes": ["A carrier's mass is the harmonic mean over directions.", "The distance to the next band is the least at one k-point, among the states within 0.1 eV of the edge.", "A density-of-states mass gives the effective density of states at 300 K, and can lie under the conductivity mass where a band isn't parabolic.", "Coordinates of k are in the reciprocal axes of the conventional cell.", "The remaining notes are on the crystal's structure and ground state.", "In a crystal of molecules, the gap in r²SCAN+rVV10 was typically 35 to 45% narrower than by G₀W₀ in our tests."], "structure": {"cell": {"a": 7.344, "b": 8.371, "c": 8.632, "alpha": 103.41, "beta": 94.63, "gamma": 118.73}, "sites": [["C", "2i", 0.1308, 0.0838, 0.33], ["C", "2i", 0.1587, 0.4525, 0.7595], ["C", "2i", 0.2205, 0.645, 0.7823], ["C", "2i", 0.211, 0.291, 0.3495], ["C", "2i", 0.2153, 0.4123, 0.4972], ["C", "2i", 0.2821, 0.723, 0.6592], ["C", "2i", 0.2813, 0.6065, 0.5121], ["C", "2i", 0.2806, 0.3691, 0.2266], ["C", "2i", 0.346, 0.6774, 0.3807], ["C", "2i", 0.3485, 0.5614, 0.2411], ["H", "2i", 0.1046, 0.1407, 0.6453], ["H", "2i", 0.109, 0.389, 0.8561], ["H", "2i", 0.3309, 0.8708, 0.6736], ["H", "2i", 0.3911, 0.8238, 0.391], ["H", "2i", 0.3992, 0.6145, 0.14], ["O", "2i", 0.0702, 1.0105, 0.6607], ["O", "2i", 0.2419, 0.0136, 0.3093], ["N", "2i", 0.1581, 0.3415, 0.6235], ["Cl", "2i", 0.2229, 0.7794, 0.9677], ["Cl", "2i", 0.2736, 0.2275, 0.0425]], "relaxed_in": "r²SCAN+rVV10", "starting_structure": "a measured one from the Crystallography Open Database"}, "values": {"electron_mass_mₑ": 11, "electron_masses_by_direction_mₑ": {"at 4° from a": 5.3, "at 9° from c": 16, "at 5° from the normal to the ac plane": 46}, "electron_density_of_states_mass_mₑ": 8.0, "effective_density_of_conduction_states_at_300_K_per_cm3": 5.7e+20, "conduction_bottom_at": "zone-boundary point k = (0, 0.5, 0)", "distance_to_the_next_conduction_band_eV": 0.02, "hole_mass_mₑ": 8.4, "hole_masses_by_direction_mₑ": {"at 9° from [111]": 3.7, "at 10° from [1−10]": 18, "at 10° from [11−1]": 37}, "hole_density_of_states_mass_mₑ": 8.8, "effective_density_of_valence_states_at_300_K_per_cm3": 6.6e+20, "valence_top_at": "zone-boundary point k = (0, 0.5, 0)", "distance_to_the_next_valence_band_eV": 0.02}, "ground_state": {"method": "r²SCAN+rVV10", "program": "dft", "energy_above_hull_meV_per_atom": 262, "magnetic_order": "none"}, "notes_on_the_results": {"notes": ["The remaining notes are on the crystal's structure and ground state.", "Its volume ends 7% smaller than in the measured structure from which it began. The calculation leaves out thermal and zero-point expansion."], "on_the_method": {"known_error": "We have no test on crystals of molecules or on bands as narrow as its electrons' and holes', whose masses depend strongly on the functional, and whose real carriers often hop as small polarons."}}, "run_times": {"this_property": ["r²SCAN+rVV10 single point with band energies, 4 runs (40 atoms, 3×3×3 k-mesh): from 12 s (bands at 71 k-points) to 32 s (bands at 320 k-points) on 16 vCPUs (AMD EPYC), summing to 94 s.", "BoltzTraP2, band interpolation and Boltzmann transport (40 atoms, 5 bands, 332 irreducible k-points): 3 s on 4 vCPUs (AMD EPYC).", "Together these used 25 vCPU-minutes."]}}